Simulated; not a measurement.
{"formula": "TlAg2AuBr6", "space_group": "P1", "property": "Mössbauer parameters", "of": {"nucleus": "197Au"}, "method": {"name": "r²SCAN+rVV10", "program": "dft", "known_error": "Those of linear gold(I) were 11 to 38% too small, and those of square-planar gold(III) up to 1.9 mm/s off, most of all where the measured one is near zero."}, "notes": ["Spin–orbit coupling is left out, which can move the gradients at and beside Tl and Au. In our tests it moved some heavy elements' by next to nothing, and Bi's in Bi₂Se₃ by over half.", "The remaining notes are on the crystal's structure and ground state.", "r²SCAN+rVV10 puts Cu's and Ag's filled d levels too high, so such a compound's gap is typically 1 to 2 eV too narrow, and can close."], "caution": "The crystal's structure or ground state is in some doubt; see the notes after the results.", "values": {"sites": {"Au": {"isomer_shift_mm_per_s": null, "quadrupole_splitting_mm_per_s": -0.39, "Vzz_1e21_V_per_m2": -3.52, "asymmetry": 0.47, "Vzz_axis": "at 82° to its shortest bond (to Br)"}}}, "structure": {"cell": {"a": 6.629, "b": 6.973, "c": 7.764, "alpha": 85.19, "beta": 71.78, "gamma": 63.3}, "sites": [["Tl", "1a", 0, 0, 0], ["Ag", "1a", 0.5631, 0.3058, 0.8061], ["Ag", "1a", 0.5033, 0.7463, 0.237], ["Au", "1a", 0.949, 0.6218, 0.5512], ["Br", "1a", 0.1499, 0.837, 0.578], ["Br", "1a", 0.1595, 0.346, 0.7348], ["Br", "1a", 0.5476, 0.9184, 0.9164], ["Br", "1a", 0.4411, 0.4239, 0.1497], ["Br", "1a", 0.7081, 0.9125, 0.3897], ["Br", "1a", 0.7838, 0.3916, 0.4874]], "relaxed_in": "r²SCAN+rVV10", "starting_structure": "a calculated one from the Alexandria database"}, "ground_state": {"method": "r²SCAN+rVV10", "program": "dft", "energy_above_hull_meV_per_atom": 71, "magnetic_order": "none"}, "notes_on_the_results": {"notes": ["The parameters are for atoms at rest. Velocities are for the γ ray of 77.3 keV. The splitting has the sign of eQVzz, for the ground level's tabulated quadrupole moment Q of +547 mb (Stone, IAEA, INDC(NDS)-0833, 2021).", "At Au the isomer shift comes out as −0.17 mm/s.", "By Löwdin's projections in the DFT code, Au's d orbitals hold 9.39 electrons, and dxy + dx²−y² − (dxz + dyz)/2 − dz² is −0.47, with z along the axis of Vzz. These counts move charge from anions to cations, so they compare only between sites with like neighbours, and to about 0.03 electron. A positive imbalance makes Vzz more positive, but uneven p orbitals, which aren't counted, often outweigh it.", "The isomer shift is against a source in Pt, from the density at the nucleus by a straight line that is fitted to the measured shifts of 12 sites. It misses those by nearly a fifth of their range, so the shift isn't given as a value.", "The remaining notes are on the crystal's structure and ground state.", "The crystal's relaxation moved far from the starting structure."]}, "run_times": {"this_property": ["r²SCAN+rVV10 single point with electric field gradients (10 atoms, 140 k-points): 83 s on 4 vCPUs (Intel Xeon).", "r²SCAN+rVV10 single point (10 atoms, 140 k-points): 56 s on 16 vCPUs (Intel Xeon).", "Together these used 20 vCPU-minutes."]}}